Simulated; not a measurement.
{"formula": "C12H14Cl2N2Pd", "space_group": "P-1", "property": "electric field gradients and quadrupole couplings", "method": {"name": "r²SCAN+rVV10", "program": "dft", "known_error": "In our tests on 74 crystals, 83 quadrupole couplings of various elements lay typically 10% from the measured ones, and within 25% four times in five, though small ones can be far off."}, "notes": ["The gradients are for atoms at rest. Vzz is the tensor's principal value of largest size. A coupling is the size of eQVzz/h, for the isotope's tabulated quadrupole moment Q (Stone, IAEA, INDC(NDS)-0833, 2021). A site's number counts its element's sites in the structure's order.", "Our tests had no ²H, and no ¹⁴N in a molecule. Where water or a CH₃, NH₃ or NH₄ group turns, a measured coupling is an average, and can be far smaller.", "The remaining notes are on the crystal's structure and ground state.", "In a crystal of molecules, the gap in r²SCAN+rVV10 was typically 35 to 45% narrower than by G₀W₀ in our tests."], "caution": "Some of these results are doubtful; see the notes after them.", "values": {"sites": {"N1": {"Vzz_1e21_V_per_m2": -3.82, "asymmetry": 0.15, "isotope": "14N", "quadrupole_coupling_size_MHz": 1.89, "highest_NQR_line_MHz": 1.49}, "N2": {"Vzz_1e21_V_per_m2": -3.83, "asymmetry": 0.13, "isotope": "14N", "quadrupole_coupling_size_MHz": 1.89, "highest_NQR_line_MHz": 1.48}, "H1": {"Vzz_1e21_V_per_m2": 2.79, "asymmetry": 0.04, "isotope": "2H", "quadrupole_coupling_size_MHz": 0.192, "highest_NQR_line_MHz": 0.146}, "H2": {"Vzz_1e21_V_per_m2": 2.78, "asymmetry": 0.04, "isotope": "2H", "quadrupole_coupling_size_MHz": 0.192, "highest_NQR_line_MHz": 0.146}, "H3": {"Vzz_1e21_V_per_m2": 2.74, "asymmetry": 0.03, "isotope": "2H", "quadrupole_coupling_size_MHz": 0.19, "highest_NQR_line_MHz": 0.144}, "H4": {"Vzz_1e21_V_per_m2": 2.82, "asymmetry": 0.07, "isotope": "2H", "quadrupole_coupling_size_MHz": 0.195, "highest_NQR_line_MHz": 0.15}, "H5": {"Vzz_1e21_V_per_m2": 2.69, "asymmetry": 0.05, "isotope": "2H", "quadrupole_coupling_size_MHz": 0.186, "highest_NQR_line_MHz": 0.142}, "H6": {"Vzz_1e21_V_per_m2": 2.84, "asymmetry": 0.05, "isotope": "2H", "quadrupole_coupling_size_MHz": 0.196, "highest_NQR_line_MHz": 0.15}, "H7": {"Vzz_1e21_V_per_m2": 2.73, "asymmetry": 0.04, "isotope": "2H", "quadrupole_coupling_size_MHz": 0.189, "highest_NQR_line_MHz": 0.143}, "H8": {"Vzz_1e21_V_per_m2": 2.75, "asymmetry": 0.03, "isotope": "2H", "quadrupole_coupling_size_MHz": 0.19, "highest_NQR_line_MHz": 0.144}, "H9": {"Vzz_1e21_V_per_m2": 2.78, "asymmetry": 0.04, "isotope": "2H", "quadrupole_coupling_size_MHz": 0.192, "highest_NQR_line_MHz": 0.146}, "H10": {"Vzz_1e21_V_per_m2": 2.79, "asymmetry": 0.06, "isotope": "2H", "quadrupole_coupling_size_MHz": 0.193, "highest_NQR_line_MHz": 0.148}, "H11": {"Vzz_1e21_V_per_m2": 2.83, "asymmetry": 0.08, "isotope": "2H", "quadrupole_coupling_size_MHz": 0.195, "highest_NQR_line_MHz": 0.15}, "H12": {"Vzz_1e21_V_per_m2": 2.85, "asymmetry": 0.07, "isotope": "2H", "quadrupole_coupling_size_MHz": 0.197, "highest_NQR_line_MHz": 0.151}, "H13": {"Vzz_1e21_V_per_m2": 2.76, "asymmetry": 0.04, "isotope": "2H", "quadrupole_coupling_size_MHz": 0.191, "highest_NQR_line_MHz": 0.145}, "H14": {"Vzz_1e21_V_per_m2": 2.78, "asymmetry": 0.07, "isotope": "2H", "quadrupole_coupling_size_MHz": 0.192, "highest_NQR_line_MHz": 0.147}, "Pd": {"Vzz_1e21_V_per_m2": null}, "C1": {"Vzz_1e21_V_per_m2": -2.93, "asymmetry": 0.93}, "C2": {"Vzz_1e21_V_per_m2": 3.22, "asymmetry": 0.16}, "C3": {"Vzz_1e21_V_per_m2": 2.78, "asymmetry": 0.99}, "C4": {"Vzz_1e21_V_per_m2": 1.04, "asymmetry": 0.43}, "C5": {"Vzz_1e21_V_per_m2": 4.12, "asymmetry": 0.04}, "C6": {"Vzz_1e21_V_per_m2": 0.93, "asymmetry": 0.3}, "C7": {"Vzz_1e21_V_per_m2": 2.77, "asymmetry": 0.22}, "C8": {"Vzz_1e21_V_per_m2": 2.78, "asymmetry": 0.98}, "C9": {"Vzz_1e21_V_per_m2": -2.77, "asymmetry": 0.94}, "C10": {"Vzz_1e21_V_per_m2": 2.77, "asymmetry": 0.18}, "C11": {"Vzz_1e21_V_per_m2": 2.91, "asymmetry": 0.1}, "C12": {"Vzz_1e21_V_per_m2": 4.02, "asymmetry": 0.04}, "Cl1": {"Vzz_1e21_V_per_m2": 19.1, "asymmetry": 0.1, "Vzz_axis": "towards a neighbouring Pd", "isotope": "35Cl", "quadrupole_coupling_size_MHz": 37.7, "highest_NQR_line_MHz": 18.9}, "Cl2": {"Vzz_1e21_V_per_m2": 17.7, "asymmetry": 0.17, "Vzz_axis": "towards a neighbouring Pd", "isotope": "35Cl", "quadrupole_coupling_size_MHz": 35.0, "highest_NQR_line_MHz": 17.6}}}, "structure": {"cell": {"a": 8.262, "b": 8.604, "c": 10.048, "alpha": 90.49, "beta": 94.5, "gamma": 116.5}, "sites": [["N", "2i", 0.0065, 0.4969, 0.2562], ["N", "2i", 0.2869, 0.019, 0.699], ["H", "2i", 0.0295, 0.8625, 0.3953], ["H", "2i", 0.0398, 0.3297, 0.0458], ["H", "2i", 0.0577, 0.0073, 0.8877], ["H", "2i", 0.13, 0.4576, 0.5959], ["H", "2i", 0.2382, 0.5085, -0.0032], ["H", "2i", 0.2342, 0.1863, 0.9836], ["H", "2i", 0.2487, 0.3908, 0.1401], ["H", "2i", 0.2663, 0.9933, 0.2328], ["H", "2i", 0.2483, -0.0117, 0.9622], ["H", "2i", 0.3268, 0.7923, 0.0859], ["H", "2i", 0.3504, 0.9623, 0.5169], ["H", "2i", 0.3987, 0.4117, 0.8388], ["H", "2i", 0.4442, 0.4966, 0.3677], ["H", "2i", 0.4705, 0.7288, 0.5357], ["Pd", "2i", 0.1406, 0.7621, 0.7247], ["C", "2i", 0.0269, 0.3964, 0.6643], ["C", "2i", 0.0627, 0.7823, 0.3301], ["C", "2i", 0.1323, 0.5632, 0.1677], ["C", "2i", 0.167, 0.4415, 0.0816], ["C", "2i", 0.1926, 0.8535, 0.2395], ["C", "2i", 0.2045, 0.0779, 0.9135], ["C", "2i", 0.2272, 0.7427, 0.1585], ["C", "2i", 0.2982, 0.1399, 0.7902], ["C", "2i", 0.3685, 0.0672, 0.586], ["C", "2i", 0.3934, 0.3155, 0.7661], ["C", "2i", 0.4674, 0.2396, 0.5579], ["C", "2i", 0.479, 0.3665, 0.6498], ["Cl", "2i", 0.1156, 0.219, 0.3657], ["Cl", "2i", 0.4027, 0.7481, 0.8116]], "relaxed_in": "r²SCAN+rVV10", "starting_structure": "a measured one from the Crystallography Open Database"}, "ground_state": {"method": "r²SCAN+rVV10", "program": "dft", "energy_above_hull_meV_per_atom": 185, "magnetic_order": "none"}, "notes_on_the_results": {"notes": ["In 10²¹ V/m², Vzz comes out as −10.0 (asymmetry 0.04) at Pd. That isn't given as a value, since it's what is left of large parts that cancel, on which our codes have disagreed.", "By Löwdin's projections, Cl1's p orbital along the axis of Vzz holds 1.64 electrons, and the two across it 1.96 each on average; Cl2's p orbital along the axis of Vzz holds 1.66 electrons, and the two across it 1.96 each on average. These counts move charge from anions to cations, so they compare only between sites with like neighbours, and to about 0.03 electron. In our tests such counts followed large changes of a gradient, but not always those of about 10%.", "Where the asymmetry is near 1, Vzz's sign and axis say little.", "The remaining notes are on the crystal's structure and ground state.", "Its volume ends 8% smaller and its cell's c ends 7% shorter than in the measured structure from which it began. The calculation leaves out thermal and zero-point expansion."]}, "run_times": {"this_property": ["r²SCAN+rVV10 single point with electric field gradients (62 atoms, 75 k-points): 37 s on 16 vCPUs (Intel Xeon).", "r²SCAN+rVV10 single point (62 atoms, 75 k-points): 50 s on 16 vCPUs (Intel Xeon).", "Together these used 23 vCPU-minutes."]}}